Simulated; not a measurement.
{"formula": "Zr6Ru5Ir", "space_group": "Immm", "property": "electric field gradients and quadrupole couplings", "method": {"name": "r²SCAN", "program": "dft", "known_error": "These runs use's own PAW data, which differ from the ground state's."}, "notes": ["The gradients are for atoms at rest. Vzz is the tensor's principal value of largest size. A coupling is the size of eQVzz/h, for the isotope's tabulated quadrupole moment Q (Stone, IAEA, INDC(NDS)-0833, 2021). A site's number counts its element's sites in the structure's order.", "Spin–orbit coupling is left out, which can move the gradients at and beside Ir. In our tests it moved some heavy elements' by next to nothing, and Bi's in Bi₂Se₃ by over half."], "structure": {"cell": {"a": 4.61, "b": 6.545, "c": 13.828}, "sites": [["Zr", "4g", 0, 0.2478, 0], ["Zr", "8l", 0, 0.2511, 0.3325], ["Ru", "2b", 0, 0.5, 0.5], ["Ru", "4i", 0, 0, 0.1667], ["Ru", "4j", 0.5, 0, 0.3337], ["Ir", "2c", 0.5, 0.5, 0]], "relaxed_in": "r²SCAN", "starting_structure": "a calculated one from the Alexandria database"}, "values": {"sites": {"Zr1": {"Vzz_1e21_V_per_m2": 0.45, "asymmetry": 0.49, "isotope": "91Zr", "quadrupole_coupling_size_MHz": 1.9, "highest_NQR_line_MHz": 0.545}, "Zr2": {"Vzz_1e21_V_per_m2": -0.62, "asymmetry": 0.52, "isotope": "91Zr", "quadrupole_coupling_size_MHz": 2.64, "highest_NQR_line_MHz": 0.755}, "Ru1": {"Vzz_1e21_V_per_m2": 3.04, "asymmetry": 0.15, "isotope": "101Ru", "quadrupole_coupling_size_MHz": 33.8, "highest_NQR_line_MHz": 10.1}, "Ru2": {"Vzz_1e21_V_per_m2": -0.26, "asymmetry": 0.52, "isotope": "101Ru", "quadrupole_coupling_size_MHz": 2.94, "highest_NQR_line_MHz": 0.841}, "Ru3": {"Vzz_1e21_V_per_m2": -1.51, "asymmetry": 0.09, "isotope": "101Ru", "quadrupole_coupling_size_MHz": 16.8, "highest_NQR_line_MHz": 5.04}, "Ir": {"Vzz_1e21_V_per_m2": 1.66, "asymmetry": 0.2, "Vzz_axis": "along b", "isotope": "191Ir", "quadrupole_coupling_size_MHz": 32.7, "highest_NQR_line_MHz": 16.4}}}, "ground_state": {"method": "r²SCAN", "program": "dft", "energy_above_hull_meV_per_atom": 17, "magnetic_order": "none"}, "notes_on_the_results": {"notes": ["By Löwdin's projections in the DFT code, Ir's d orbitals hold 7.98 electrons, and dxy + dx²−y² − (dxz + dyz)/2 − dz² is −0.02, with z along the axis of Vzz. These counts move charge from anions to cations, so they compare only between sites with like neighbours, and to about 0.03 electron. A positive imbalance makes Vzz more positive, but uneven p orbitals, which aren't counted, often outweigh it.", "The gradient at Ir is less sure than the known error says.", "At Zr1, Zr2, Ru1, Ru2 and Ru3, a coarser mesh of k-points may change the gradient by up to a quarter, or by 0.04 × 10²¹ V/m² where it is small."]}, "run_times": {"this_property": ["r²SCAN single point with electric field gradients (12 atoms, 960 k-points): 2.1 min on 4 vCPUs (Intel Xeon).", "r²SCAN single point with electric field gradients on a coarser k-mesh as a check (12 atoms, 432 k-points): 25 s on 4 vCPUs (Intel Xeon).", "r²SCAN single point (12 atoms, 480 k-points): 18 s on 16 vCPUs (AMD EPYC).", "Together these used 15 vCPU-minutes."]}}